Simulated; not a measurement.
{"formula": "CaSnF6", "space_group": "R-3", "property": "point defect", "of": {"defect": "Ni on Sn's site"}, "method": {"name": "r²SCAN supercell at one k-point, searched from several starting structures in PBEsol, corrected for its size, and set against HSE06's band edges", "program": "VASP 6.6.1, with our DFT code for the band edges and the permittivity, and pydefect 0.10.1 for the correction", "known_error": "Twenty-nine levels of Ti to Cu, nearly all in tetrahedral semiconductors, were 0.2 eV from measured ones on average, but both in gaps of over 3.5 eV were 0.8 too high; formation energies were 0.5 eV off for Schottky and Frenkel pairs, nearly all in halides, and a like calculation of neutral oxygen vacancies was 0.8 eV off."}, "notes": ["Charges from +2 to −4 were calculated, in a supercell of 48 atoms whose images lie 10.0 Å apart. There, at one mean-value k-point, away from Γ, VASP relaxed 34 defect structures with PBEsol, and then, with r²SCAN, the best at each charge that the defect held. A relaxation stops, often at its first step in the second functional, once it is predicted to gain under 4 meV more in the first or 8 meV in the second, and that gain is counted. One that runs out of steps may have up to 50 meV left. The size correction (after Kumagai and Oba) uses a static permittivity of 4.6 to 4.9 by axis.", "Only the nearest neighbours are listed, so longer bonds may be left out.", "The remaining notes are on the crystal's structure and ground state.", "The gap of a halide in r²SCAN is typically 25 to 35% too narrow, by our tests."], "caution": "Some of these results are doubtful; see the notes after them.", "structure": {"cell": {"a": 5.678, "c": 14.707}, "sites": [["Ca", "3a", 0, 0, 0], ["Sn", "3b", 0, 0, 0.5], ["F", "18f", 0.0237, 0.4214, 0.2442]], "relaxed_in": "r²SCAN", "starting_structure": "a calculated one from the Materials Project"}, "values": {"stable_charges": null, "transition_levels": null, "formation_energy_with_fermi_level_at_valence_band_top_eV": null, "formation_energy_with_fermi_level_in_mid_gap_eV": null}, "ground_state": {"method": "r²SCAN", "program": "our DFT code", "energy_above_hull_meV_per_atom": 0, "magnetic_order": "none"}, "notes_on_the_results": {"notes": ["The band edges are HSE06's, by our DFT code, 8.1 eV apart. Aligned by the mean electrostatic potential, HSE06's valence-band top lies 1.12 eV below r²SCAN's, and its conduction-band bottom 0.32 eV above r²SCAN's, whose gap is 6.71 eV with the supercell's settings. These values leave out spin–orbit coupling, which hardly changes the ground state's gap. Unless it is said below, a deep level stays put while those edges move, so its depth changes by that edge's shift.", "The defect's levels aren't settled, since at a charge of +2 the whole cell rearranged. Started from the same rearrangement, the perfect supercell gains nothing that matters in PBEsol, so the rearrangement is the defect's own, and reaches too far for this cell.", "The study goes on without counting those runs of the defect, so none of the numbers below is settled. That leaves no calculated state at a charge of +2, though one there may be stable. It may lie far lower, so any formation energy below may be far too high, and any charge beyond those that were calculated is a guess. As the Fermi level rises through the gap, the defect's charge goes from +1 to 0, then −1, then −2. (+1/0) lies 0.94 eV above the valence-band top and 7.21 eV below the conduction-band bottom. (0/−1) lies 4.37 eV above the valence-band top and 3.77 eV below the conduction-band bottom. (−1/−2) lies 5.95 eV above the valence-band top and 2.20 eV below the conduction-band bottom.", "At a charge of −2, with two unpaired electrons and 89% of the atoms' spin on one Ni, it has 6 F at 2.00 to 2.03 Å, where Sn had 6 F at 1.97 Å. At a charge of −1, with one unpaired electron and 80% of the atoms' spin on one Ni, it has 6 F at 1.81 to 1.98 Å, where Sn had 6 F at 1.97 Å. At a charge of 0, it has 6 F at 1.79 Å, where Sn had 6 F at 1.97 Å. At a charge of +1, with one unpaired electron, it has 6 F at 1.77 Å, where Sn had 6 F at 1.97 Å.", "Formation energy, not settled: 0.66 eV with the Fermi level in mid-gap (−0.28 eV at the valence-band top and −5.31 eV at the conduction-band bottom), under the conditions of growth that favour the defect most, with chemical potentials, counted from the elements at 0 K, of −4.59 eV for Ni and −9.47 eV for Sn, in equilibrium with F₂ gas at 1000 K and 1 bar, solid CaF₂ from the Materials Project and solid NiF₂ from the Materials Project. Where the energy is below zero, the defect would form until it had moved the Fermi level.", "At a charge of −1 the defect can capture a hole from the valence-band top, which frees 4.37 eV. Its luminescence isn't settled, since its levels aren't, so these numbers are only for information. The atoms then move, by 2.4 amu^½ Å in mass-weighted distance, and give 1.62 eV to phonons, so the emission peaks at 2.75 eV. Of that relaxation, 0.62 eV is the correction for the cell's size, mostly for the ions' polarisation beyond it. The motion and its forces are only those within the cell. By the forces that set off that motion, the phonons' mean energy is 59 meV, and so the Huang–Rhys factor is 27. That makes the band 0.73 eV wide at half its height in the cold, and 0.81 eV at 300 K. The two states' parabolas cross 1.2 eV up, which is the classical barrier to capture without light. Any error in HSE06's gap passes into these energies.", "At a charge of +2 and 0 at least one starting structure didn't settle, or rearranged the whole cell, and is left out. Where Ni has a partly filled d or f shell, its levels are less sure, since r²SCAN misplaces such a shell. The spin isn't settled, since with three unpaired electrons the charge of −1 lies only about 0.07 eV higher than with one.", "These further numbers aren't settled. A state at a charge of +2 isn't counted, since the whole cell rearranged. If it is counted, then by r²SCAN's own states, at +2, +1, 0, −1, −2, −3 and −4, the uncounted state at a charge of +2 misses being stable by 1.82 eV."]}, "run_times": {"this_property": ["Our DFT code, r²SCAN single point (8 atoms, 4×4×4 k-mesh): 5 s on 4 vCPUs (AMD EPYC).", "Our DFT code, HSE06 single point (8 atoms, 50 k-points): 15 s on 16 vCPUs (AMD EPYC).", "Our DFT code, r²SCAN single point with band energies (8 atoms, 5×5×5 k-mesh, bands at 4 k-points): 6 s on 4 vCPUs (AMD EPYC).", "Our DFT code, r²SCAN DFPT Γ-point phonons, permittivity and Born charges with their ground state (8 atoms, 4×4×4 k-mesh, further k-points of its own for the field's response): 10 s on 16 vCPUs (AMD EPYC).", "pydefect, finite-size charge corrections, 39 runs: 2 to 3 s each on 4 vCPUs, summing to 86 s.", "Its runs, timed or not, include those on the perfect crystal, and any on an element, but not those behind its hull of competing phases."]}}